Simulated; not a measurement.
{"step": "SiClCH2CHCH2* → CH2CHCH2* + SiCl*", "face": "CoSi(100)", "about": "Part of a network of reactions for the thermal atomic layer deposition of CoSi on itself. The slab was cut from the crystal at rev-vdW-DF2's lattice (a = 4.419 Å), and is 7.5 Å thick, with its lowest 50% of atoms held and Co and Si outermost. In rev-vdW-DF2 it had the lowest surface energy, by only 1 to 3%, of 29 endings of 6 low-index faces that aren't polar, each in its smallest cell, at chemical potentials midway between those of the film's equilibria with its two neighbouring solids. In rev-vdW-DF2's tests of this slab with Cl, CO and an adatom, a finer k-mesh than the energies' moved an energy of adsorption by up to 0.008 eV (0.5%), a wider cell (where the site was the same) by 0.005 eV (0.3%), and more held layers by 0.01 eV (0.7%), where the percentages are of those energies' mean size. The clean slab has no moment in rev-vdW-DF2, but r²SCAN+rVV10 has a magnetic state that is 20 meV an atom lower, which isn't used.", "method": "Plane-wave PAW DFT in our DFT code. rev-vdW-DF2 made the structures and vibrations, from starts that learned potentials proposed, and r²SCAN+rVV10, optB88-vdW and RPBE are single points on those structures. optB88-vdW is close kin to rev-vdW-DF2, so their agreement shows little, and RPBE has no dispersion, so it binds large fragments too weakly. A star marks what is adsorbed. Each fragment is alone in its cell on a clean face, where a film that grows is crowded and rough. Energies are electronic, with no zero-point energy unless they say so. The slab is Co48Si48, with its lowest 48 atoms held, in a cell of 1.17 nm² by 25 Å, with a dipole correction. Its k-mesh is 2×2 shifted for structures and 3×3 for energies, which are extrapolated from a Gaussian smearing of 0.2 eV. Each energy had a search for lower electronic states. rev-vdW-DF2's also tested for a magnet, and the other methods have spin only where it found one. Wavenumbers are with the slab held still, so by the reduced mass the stretch of a bond to one of its atoms is too low, by up to about half where that atom is much the lighter. Reactants and products are each at their lowest found, and apart, from runs that aren't among those timed here. Atoms count as bonded within 1.22 times the sum of their covalent radii plus 0.1 Å, and hollows of different stacking aren't told apart.", "search": "The learned potential PET-MAD began 18 scans and 40 guesses with the bonds half made, and refined the lowest, which it also tried at 24 other places. Another learned potential climbed from 32 copies of the lowest tops. DFT tried 2 of the lowest paths, and a lower one may exist. Moves between sites and conformers are taken to be faster than the step. One calculator jumped between all these structures, which is the likely cause of any warning on its trajectory's energy.", "known_errors": ["Against 15 barriers of small molecules on Ru, Rh, Ir and NiAl, derived from measurements (three are those of functionals that match molecular beams, one of them RPBE), the mean absolute error was 0.41 eV (46% of the mean size) in rev-vdW-DF2, 0.50 (55%) in r²SCAN+rVV10, 0.35 (39%) in optB88-vdW and 0.16 (18%) in RPBE. On average rev-vdW-DF2 put the 7 from the gas 0.56 eV (77%) too low, the 5 splittings on the surface 0.29 eV (31%) too low and the 3 recombinations 0.28 eV (22%) too high. In rev-vdW-DF2, 29 differences between them of over 0.2 eV (0.87 on average) were 58% off, and 86% had the right sign. So rev-vdW-DF2 missed our pass mark (0.2 eV and 25%, with differences under 50% off and 85% right in sign). RPBE met it. Trends between faces are barely tested. No measured case had a halogen, a precursor or a large ligand, or was on Mo or a silicide.", "A random 162 steps were searched again on PET-MAD alone, about three times as hard and from another seed. In rev-vdW-DF2 its top was over 0.1 eV lower (about 14% of a typical barrier) in 24, and that much higher in 11. Only 10 of the lower ones were converged saddles that lead to the products, and those were at most 0.5 eV lower.", "As a test of the program alone, VASP made r²SCAN+rVV10 single points on the same structures for 1099 steps of smaller fragments without spin. Its barriers differed from our DFT code's by a mean 0.004 eV (0.6% of their mean size), and by at most 0.03."], "outcome": "The top is a saddle that was converged on DFT's forces, with a negative curvature along its mode. DFT relaxations from its two sides gave the structures before and after it. Those could stop at 0.05 eV/Å, so either may be a shelf and no true minimum.", "top_above_the_reactants_eV": {"rev-vdW-DF2": 0.94, "r²SCAN+rVV10": 0.99, "optB88-vdW": 0.98, "RPBE": 0.99, "range": "0.05 eV, 5% of their mean size (0.05 eV without RPBE)"}, "reaction_energy_eV": {"rev-vdW-DF2": 0.29, "r²SCAN+rVV10": 0.37, "optB88-vdW": 0.26, "RPBE": 0.26, "range": "0.11 eV, 37% of their mean size (0.11 eV without RPBE)", "signs": "agree"}, "rates": {"about": "By transition-state theory, at kT/h over the highest in free energy of the top and the two sides, with no tunnelling, diffusion or count of equivalent paths. Where two fragments meet, a constant is per site, and is to be multiplied by both coverages. The adsorbate's atoms vibrate harmonically on a rigid slab, with imaginary modes and those under 50 cm⁻¹ raised to that, which understates the entropy of what is loosely bound.", "°C": [200, 300, 400], "forward": {"rev-vdW-DF2_zero_point_change_to_the_top_eV": -0.05, "rev-vdW-DF2_prefactor_over_the_top_at_300_°C_per_s": "5.5e+12", "log10_rate_constant_per_s": {"rev-vdW-DF2": [3.1, 4.9, 6.1], "r²SCAN+rVV10": [2.6, 4.4, 5.7], "optB88-vdW": [2.8, 4.6, 5.8], "RPBE": [2.6, 4.4, 5.7], "range": [0.5, 0.5, 0.4], "range_without_RPBE": [0.5, 0.5, 0.4]}}, "backward": {"rev-vdW-DF2_zero_point_change_to_the_top_eV": -0.02, "rev-vdW-DF2_prefactor_over_the_top_at_300_°C_per_s": "2.2e+12", "log10_rate_constant_per_s": {"rev-vdW-DF2": [5.7, 6.9, 7.7], "r²SCAN+rVV10": [5.9, 7.1, 7.9], "optB88-vdW": [5.0, 6.3, 7.2], "RPBE": [4.8, 6.1, 7.0], "range": [1.1, 1.0, 0.9], "range_without_RPBE": [0.9, 0.8, 0.7]}}}, "in_rev-vdW-DF2": {"apart": {"SiClCH2CHCH2*": "C to 1 Co (×2); Si to 2 Co and 3 Si; Cl to 1 Co", "CH2CHCH2*": "C to 1 Si; C to 1 Co (×2)", "SiCl*": "Si to 2 Co and 3 Si; Cl to 1 Co"}, "along_the_path": {"before": {"eV_against_the_top_on_the_structures_mesh": -0.9, "parting_C6–Si9_Å": 1.93, "bonded": "C to 1 Co (×2); Si to 2 Co and 3 Si; Cl to 1 Co"}, "top": {"eV_against_the_top_on_the_structures_mesh": 0.0, "parting_C6–Si9_Å": 2.44, "bonded": "C to 1 Co (×2); C to 1 Si; Si to 2 Co and 2 Si; Cl to 1 Co"}, "after": {"eV_against_the_top_on_the_structures_mesh": -0.27, "parting_C6–Si9_Å": 3.12, "bonded": "C to 1 Co (×2); C to 1 Si; Si to 3 Co and 1 Si; Cl to 1 Co"}}, "at_the_top": {"bonds_to_the_slab_Å": {"C1–Co(s)": [2.08], "C4–Co(s)": [2.12], "C6–Si(s)": [2.17], "Si9–Co(s)": [2.23, 2.33], "Si9–Si(s)": [2.52, 2.72], "Cl10–Co(s)": [2.39]}, "own_bonds_Å": {"C1–C4": 1.41, "C4–C6": 1.49, "Si9–Cl10": 2.29}, "bader_charge_e": -0.4, "bader_charges_e": {"C1": -0.13, "C4": -0.1, "C6": -0.5, "Si9": 0.79, "Cl10": -0.64}, "work_function_eV": {"clean": 4.79, "with_it": 4.54}, "d_band_centre_of_the_bonded_atoms_when_clean_eV": -1.12, "largest_move_of_a_slab_atom_Å": 0.2, "wavenumbers_cm-1": "224i 92 117 127 156 184 209 263 287 328 362 424 471 584 735 870 905 916 945 1034 1146 1203 1353 1396 1467 2912 2939 3019 3032 3107", "structure_Å": "C1 0.00 0.00 2.01; H2 1.08 0.03 2.18; H3 -0.53 0.92 2.26; C4 -0.68 -1.23 2.06; H5 -1.75 -1.24 2.30; C6 0.03 -2.53 2.21; H7 -0.31 -3.15 3.05; H8 1.11 -2.41 2.38; Si9 -1.50 -4.18 1.25; Cl10 -0.38 -5.90 2.27; Co(s) -0.46 -0.56 0.07; Si(s) 0.57 -2.81 0.12; Co(s) -1.00 -4.33 -0.91; Si(s) -2.67 -5.96 -0.10; Co(s) -3.43 -3.74 0.03; Co(s) -0.48 -6.79 0.06"}}, "run_times": ["a search for a fragment's poses with the learned potential PET-MAD (106 atoms): 1,023 s on 16 vCPUs (AMD EPYC).", "a search for a step's saddles with the learned potential PET-MAD (106 atoms): 2,114 s on 16 vCPUs (AMD EPYC).", "rev-vdW-DF2 search for a saddle and its ends in our DFT code, with the learned potential PET-MAD choosing the steps (106 atoms): 887 s on 16 vCPUs (AMD EPYC).", "rev-vdW-DF2 relaxation of a slab in our DFT code (96 atoms): 26 s on 16 vCPUs (AMD EPYC).", "rev-vdW-DF2 single point on a slab in our DFT code, with a search for lower electronic states, 3 runs (96 to 106 atoms): 18 to 559 s each on 16 vCPUs (AMD EPYC).", "r²SCAN+rVV10 single point on a slab in our DFT code, with a search for lower electronic states, 2 runs (96 to 106 atoms): 173 to 272 s each on 16 vCPUs (AMD EPYC).", "optB88-vdW single point on a slab in our DFT code, with a search for lower electronic states, 2 runs (96 to 106 atoms): 42 to 75 s each on 16 vCPUs (AMD EPYC).", "RPBE single point on a slab in our DFT code, with a search for lower electronic states, 2 runs (96 to 106 atoms): 36 to 72 s each on 16 vCPUs (AMD EPYC).", "searches for saddles and their ends with a learned potential, and not DFT (106 atoms): 25 s on one shared H100.", "rev-vdW-DF2 force constants of an adsorbate by finite differences in our DFT code, 2 runs (106 atoms): 743 to 1,612 s each on 16 vCPUs (AMD EPYC)."]}